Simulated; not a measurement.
{"material": "amorphous SiO₂/largely crystalline HfO₂ with an oxide layer of 50% Dy and 50% Pa", "family": "dipole layers between amorphous silica and largely crystalline hafnia", "design": {"dopant": "Dy", "codopant": "Pa", "share": 50}, "added_cations_1e14_per_cm2": {"Dy": 3.63, "Pa": 3.63}, "method": "Learned potentials made this structure. NEP89 quenched the two films, and PET-MAD relaxed them, and then, with every mass set to 25 u, melted the middle of the stack at 5000 K, held it at 3200 K for 4.5 ps, cooled it to 1400 K in 9 ps and then to 100 K, and relaxed it. r²SCAN in our DFT code at 500 eV (PAW, Γ point, dipole correction) then relaxed it for up to 12 steps, towards 0.12 eV/Å. Atoms tagged 0 stayed where the potentials put them, and those tagged 2 moved as one body. The undoped stacks' and crystalline oxides' values were calculated beforehand in our DFT code, with the same PAW files. A threshold shift is the vacuum step of a blank, which is the same stack with a layer of HfO₂, less this stack's. The learned potential is poor for open 4f shells, so it melted Y in place of Dy, and only the DFT relaxation tells the two apart. There Dy is trivalent, with its 4f electrons held in the core, so their levels are left out of the gap.", "check_against_measurements": "This method missed its check: for six elements, differences between mean shifts were 0.32 V off, where 0.25 was allowed and predicting no change gives 0.44. That supports a large change's direction, and not its size. The other quantities are unchecked. Measured with Dy alone, in other stacks: about −0.25 V from a 1 nm cap, of which an unknown share reached the interface (Van Elshocht et al., Journal of Vacuum Science and Technology B 27, 209, 2009). No measured shift was compared for Pa.", "limits": "There is no silicon channel, gate metal or fixed charge, and the layer was put at the interface by hand. The potentials have no explicit long-range electrostatics. PET-MAD's energies favour large dipoles more than r²SCAN's do, so it probably exaggerates differences between layers. The slab's free faces can set its gap. The melt's height is fixed by an assumed volume for each oxide, which the added thickness mostly repeats.", "note": "This is one small glass. Its step scatters from glass to glass by 0.6 to 1.2 V, depending on the layer, so only the mean of many is a prediction. A state's shares are as our DFT code divides it among the atoms, and another division would give other shares.", "caution": "Some of these results are doubtful; see the notes after them.", "zero_of_the_shifts": "The blank only adds HfO₂ to HfO₂, which should shift nothing, yet its vacuum step lies 0.26 ± 0.05 V from that of the stack with no layer, for an unknown cause. So the zero of these shifts is unsure by about that much, and those from the blank were mostly more negative than the measured ones. This layer's mean shift is negative from the blank and positive from the stack with no layer, so the calculation doesn't show which way it moves a threshold.", "threshold_shift_of_all_cells_V": {"mean": -0.192, "standard_error": 0.068, "cells": 128, "mean_from_the_stack_with_no_layer": 0.073}, "r2SCAN": {"vacuum_step_hafnia_less_silica_eV": -1.468, "slab_gap_eV": 2.805, "highest_filled_state_shares": {"O": 0.95, "Si": 0.03, "Hf": 0.01, "Pa": 0.01, "Dy": 0.01}, "lowest_empty_state_shares": {"O": 0.1, "Si": 0.0, "Hf": 0.0, "Pa": 0.9, "Dy": 0.0}, "threshold_shift_V": 0.469, "largest_force_left_eV_per_angstrom": 0.095, "dopants": {"Dy": {"effective_coordination_number": 5.19, "oxygen_bond_angstrom": 2.251, "share_of_its_oxygens_on_Si": 0.38, "share_of_its_oxygens_on_Hf": 0.67}, "Pa": {"effective_coordination_number": 4.88, "oxygen_bond_angstrom": 2.155, "share_of_its_oxygens_on_Si": 0.25, "share_of_its_oxygens_on_Hf": 0.65}}, "Si_O_Si_bridges": 41, "oxygens_on_one_Si": 14, "O_O_bonds": 0}, "structure_from_the_learned_potentials": {"cell_angstrom": [10.5, 10.5, 30.0], "elements": "O O Si Si Si Si O Si O O O Si O O O O O O O O Si Si Si Si O O O O O O O Si O O O O O O Si O Si O O O Si Si Si Si O O Si Si Si O O O Si O O O O O O Si Si Si O O O O O O Hf O O O Hf O Hf O O Hf Hf O Hf O O O O Hf O Hf Hf O O O O O O O O O O O O O O O O Hf O O Hf Hf O Hf O O O O Hf Hf Hf O Hf Hf Hf Hf O O O O O O Hf O O O O Hf Hf O O Hf O O O O Pa O O Dy O Pa O Pa O O O O Pa O Dy O O O Dy Dy", "tags": "010000111110011101010010010000100010011011011011111011111011000100110000112111222221222122211122112221212111111212222112121212211211222112112121111111111111111111111111", "positions_angstrom": [[1.488, 1.186, 7.209], [3.479, 1.501, 9.88], [5.208, 3.607, 6.553], [2.001, 6.512, 8.774], [0.108, 1.765, 7.903], [2.524, 10.424, 6.983], [2.346, 3.707, 10.402], [1.032, 9.283, 14.285], [0.478, 2.335, 15.281], [2.606, 9.675, 14.288], [0.961, 7.679, 14.56], [10.142, 4.735, 8.203], [2.964, 9.984, 8.501], [9.604, 9.952, 10.621], [4.342, 9.404, 10.43], [6.191, 9.462, 13.34], [0.076, 7.246, 5.409], [0.133, 9.871, 13.04], [6.92, 10.474, 6.421], [7.69, 8.12, 10.879], [5.449, 0.636, 6.755], [6.545, 5.991, 6.694], [6.822, 4.868, 15.108], [3.738, 6.014, 6.418], [5.057, 3.62, 8.169], [6.79, 3.944, 10.166], [7.717, 6.801, 5.938], [5.443, 2.107, 6.076], [2.614, 6.814, 5.585], [1.752, 9.341, 6.051], [2.533, 7.194, 10.12], [5.653, 4.68, 9.232], [9.348, 0.839, 7.394], [1.266, 7.563, 7.777], [7.06, 0.142, 11.108], [9.539, 5.99, 7.382], [3.376, 6.123, 8.003], [3.87, 7.807, 12.351], [8.642, 7.162, 11.836], [9.103, 8.836, 6.524], [3.152, 8.405, 11.019], [0.692, 1.787, 9.5], [10.342, 3.314, 7.423], [0.488, 0.507, 19.006], [8.299, 4.177, 10.754], [9.23, 7.217, 6.338], [3.589, 1.93, 12.773], [6.33, 0.429, 12.603], [6.066, 5.327, 13.748], [9.198, 4.317, 9.417], [2.054, 2.125, 10.388], [4.172, 0.146, 9.38], [3.461, 4.458, 11.339], [8.349, 5.66, 11.44], [8.869, 3.142, 11.831], [10.187, 7.641, 11.644], [0.201, 9.195, 11.557], [7.96, 9.428, 8.618], [4.56, 5.177, 10.336], [2.128, 1.658, 11.985], [6.523, 4.466, 6.127], [3.907, 4.44, 5.99], [3.986, 0.092, 6.235], [8.027, 9.602, 10.267], [1.427, 7.761, 6.161], [8.323, 10.082, 7.192], [7.31, 6.175, 15.933], [1.773, 9.284, 11.205], [5.176, 6.732, 6.227], [1.083, 5.178, 8.814], [6.45, 5.825, 8.345], [5.37, 0.556, 8.374], [7.264, 1.627, 20.315], [10.213, 2.723, 17.882], [7.373, 4.314, 22.769], [4.676, 7.406, 15.118], [5.529, 9.573, 19.231], [5.447, 2.839, 20.078], [7.374, 8.095, 24.148], [0.379, 6.849, 22.566], [3.874, 4.32, 22.778], [5.624, 5.431, 23.052], [3.872, 8.098, 24.153], [7.15, 5.181, 18.649], [5.624, 0.187, 23.06], [0.374, 4.319, 22.778], [9.124, 1.549, 24.54], [5.656, 5.732, 20.986], [2.123, 1.554, 24.548], [3.874, 2.85, 24.172], [5.624, 1.551, 24.538], [9.34, 9.588, 19.571], [7.481, 6.49, 20.337], [0.333, 4.744, 19.325], [2.124, 9.246, 24.584], [2.124, 3.999, 24.591], [8.626, 1.227, 15.867], [8.675, 3.005, 20.04], [9.12, 3.995, 24.59], [0.377, 9.573, 22.768], [3.866, 1.601, 22.585], [3.923, 0.389, 18.821], [2.122, 6.804, 24.531], [0.749, 8.367, 19.581], [7.372, 1.597, 22.583], [2.478, 4.812, 15.524], [3.298, 2.046, 14.361], [9.378, 6.747, 18.575], [4.39, 5.68, 18.532], [6.851, 2.017, 15.93], [3.679, 2.99, 17.526], [3.862, 6.849, 22.567], [2.169, 9.732, 19.182], [0.376, 8.097, 24.153], [5.626, 9.242, 24.58], [2.124, 0.192, 23.065], [7.374, 9.569, 22.761], [7.387, 10.432, 19.185], [0.251, 9.836, 15.561], [3.872, 9.574, 22.768], [5.295, 3.772, 18.221], [0.374, 2.85, 24.172], [3.797, 1.665, 20.485], [9.125, 6.799, 24.52], [0.16, 6.552, 20.362], [9.124, 5.43, 23.052], [2.123, 5.436, 23.057], [3.924, 6.529, 20.33], [5.541, 0.368, 20.934], [5.627, 3.996, 24.59], [6.349, 7.759, 19.257], [2.342, 0.236, 20.948], [5.622, 6.802, 24.518], [0.376, 1.601, 22.585], [7.374, 2.848, 24.168], [5.251, 9.078, 17.302], [9.086, 0.586, 20.932], [9.122, 9.24, 24.578], [9.084, 5.443, 21.016], [10.401, 0.907, 16.828], [9.125, 0.186, 23.061], [7.98, 3.707, 14.986], [7.372, 6.843, 22.564], [2.376, 2.932, 15.876], [2.114, 5.912, 20.869], [4.762, 0.844, 12.46], [4.224, 3.295, 12.184], [6.819, 2.344, 17.906], [3.652, 10.153, 16.145], [3.771, 8.444, 19.851], [9.461, 9.551, 17.603], [0.148, 7.883, 16.799], [7.174, 1.402, 13.578], [9.184, 4.77, 17.718], [2.062, 0.954, 16.828], [0.22, 2.633, 20.086], [8.878, 8.013, 20.684], [10.292, 5.672, 16.404], [8.044, 7.38, 13.32], [2.744, 5.407, 12.377], [5.884, 7.44, 13.33], [5.302, 0.794, 15.749], [9.255, 2.261, 13.764], [2.297, 8.797, 17.283], [5.809, 4.032, 16.123], [2.246, 2.897, 20.271], [5.693, 6.933, 17.208], [2.708, 6.397, 14.2]]}, "structure_after_r2SCAN": {"cell_angstrom": [10.5, 10.5, 30.0], "elements": "O O Si Si Si Si O Si O O O Si O O O O O O O O Si Si Si Si O O O O O O O Si O O O O O O Si O Si O O O Si Si Si Si O O Si Si Si O O O Si O O O O O O Si Si Si O O O O O O Hf O O O Hf O Hf O O Hf Hf O Hf O O O O Hf O Hf Hf O O O O O O O O O O O O O O O O Hf O O Hf Hf O Hf O O O O Hf Hf Hf O Hf Hf Hf Hf O O O O O O Hf O O O O Hf Hf O O Hf O O O O Pa O O Dy O Pa O Pa O O O O Pa O Dy O O O Dy Dy", "tags": "010000111110011101010010010000100010011011011011111011111011000100110000112111222221222122211122112221212111111212222112121212211211222112112121111111111111111111111111", "positions_angstrom": [[1.488, 1.186, 7.209], [3.47, 1.496, 9.876], [5.208, 3.607, 6.553], [2.001, 6.512, 8.774], [0.108, 1.765, 7.903], [2.524, 10.424, 6.983], [2.346, 3.696, 10.35], [0.793, 9.281, 14.174], [0.158, 2.467, 15.17], [2.394, 9.556, 14.23], [0.638, 7.681, 14.415], [10.142, 4.735, 8.203], [2.964, 9.984, 8.501], [9.56, 10.029, 10.523], [4.359, 9.4, 10.409], [6.17, 9.496, 13.279], [0.076, 7.246, 5.409], [0.021, 9.934, 12.895], [6.92, 10.474, 6.421], [7.644, 8.198, 10.886], [5.449, 0.636, 6.755], [6.545, 5.991, 6.694], [6.614, 4.872, 14.944], [3.738, 6.014, 6.418], [5.057, 3.62, 8.169], [6.772, 3.942, 10.165], [7.717, 6.801, 5.938], [5.443, 2.107, 6.076], [2.614, 6.814, 5.585], [1.752, 9.341, 6.051], [2.527, 7.217, 10.102], [5.653, 4.68, 9.232], [9.348, 0.839, 7.394], [1.266, 7.563, 7.777], [6.986, 0.209, 11.067], [9.539, 5.99, 7.382], [3.376, 6.123, 8.003], [3.834, 7.84, 12.308], [8.634, 7.217, 11.776], [9.103, 8.836, 6.524], [3.132, 8.441, 10.973], [0.665, 1.782, 9.49], [10.342, 3.314, 7.423], [0.0, 0.475, 18.77], [8.272, 4.234, 10.714], [9.23, 7.217, 6.338], [3.448, 1.923, 12.749], [6.185, 0.456, 12.535], [6.026, 5.342, 13.516], [9.182, 4.318, 9.396], [2.032, 2.125, 10.342], [4.172, 0.146, 9.38], [3.41, 4.47, 11.315], [8.316, 5.735, 11.338], [8.823, 3.211, 11.797], [10.166, 7.699, 11.515], [0.166, 9.259, 11.426], [7.96, 9.428, 8.618], [4.549, 5.158, 10.338], [2.029, 1.659, 11.929], [6.523, 4.466, 6.127], [3.907, 4.44, 5.99], [3.986, 0.092, 6.235], [7.974, 9.663, 10.243], [1.427, 7.761, 6.161], [8.323, 10.082, 7.192], [7.074, 6.178, 15.79], [1.753, 9.334, 11.126], [5.176, 6.732, 6.227], [1.083, 5.178, 8.814], [6.45, 5.825, 8.345], [5.37, 0.556, 8.374], [6.753, 1.654, 19.977], [9.684, 2.685, 17.75], [6.829, 4.332, 22.482], [4.563, 7.282, 14.896], [5.023, 9.555, 19.003], [4.944, 2.866, 19.835], [6.829, 8.113, 23.861], [-0.166, 6.866, 22.28], [3.329, 4.337, 22.492], [5.08, 5.448, 22.765], [3.327, 8.115, 23.867], [6.645, 5.23, 18.384], [5.079, 0.204, 22.774], [-0.171, 4.336, 22.491], [8.579, 1.567, 24.254], [5.115, 5.707, 20.705], [1.578, 1.571, 24.261], [3.329, 2.867, 23.885], [5.079, 1.569, 24.251], [8.81, 9.575, 19.275], [6.948, 6.48, 20.104], [-0.214, 4.692, 19.111], [1.579, 9.264, 24.298], [1.579, 4.016, 24.304], [8.312, 1.221, 15.696], [8.192, 3.03, 19.904], [8.575, 4.012, 24.303], [-0.168, 9.59, 22.481], [3.321, 1.618, 22.298], [3.418, 0.372, 18.546], [1.578, 6.821, 24.245], [0.241, 8.317, 19.292], [6.828, 1.614, 22.296], [2.285, 4.911, 15.252], [3.06, 1.968, 14.333], [8.922, 6.721, 18.285], [3.928, 5.711, 18.25], [6.556, 2.028, 15.768], [3.349, 3.024, 17.29], [3.317, 6.866, 22.281], [1.672, 9.66, 19.006], [-0.169, 8.114, 23.866], [5.081, 9.26, 24.293], [1.579, 0.21, 22.779], [6.829, 9.586, 22.475], [6.874, 10.409, 18.896], [-0.029, 9.893, 15.388], [3.327, 9.591, 22.481], [4.946, 3.84, 18.02], [-0.171, 2.867, 23.886], [3.284, 1.694, 20.194], [8.58, 6.817, 24.233], [-0.361, 6.524, 20.093], [8.579, 5.447, 22.765], [1.579, 5.454, 22.77], [3.399, 6.509, 20.051], [5.024, 0.391, 20.645], [5.082, 4.013, 24.304], [5.856, 7.772, 19.048], [1.816, 0.289, 20.684], [5.077, 6.82, 24.232], [-0.169, 1.619, 22.299], [6.829, 2.865, 23.882], [4.711, 9.03, 17.091], [8.576, 0.595, 20.628], [8.578, 9.257, 24.291], [8.548, 5.453, 20.743], [10.052, 0.926, 16.667], [8.58, 0.204, 22.774], [7.802, 3.745, 14.947], [6.827, 6.86, 22.277], [2.058, 3.076, 15.682], [1.592, 5.91, 20.584], [4.603, 0.821, 12.414], [4.097, 3.319, 12.257], [6.473, 2.378, 17.781], [3.268, 10.355, 16.072], [3.269, 8.44, 19.665], [9.002, 9.513, 17.326], [-0.218, 7.88, 16.595], [6.91, 1.53, 13.495], [8.785, 4.77, 17.462], [1.674, 1.093, 16.654], [-0.304, 2.55, 19.919], [8.368, 8.007, 20.388], [10.032, 5.629, 16.251], [8.035, 7.414, 13.264], [2.629, 5.46, 12.262], [5.872, 7.467, 13.257], [5.085, 0.755, 15.668], [9.034, 2.305, 13.682], [1.842, 8.899, 17.104], [5.531, 4.042, 15.892], [1.722, 2.904, 19.997], [5.35, 6.91, 17.001], [2.536, 6.582, 14.009]]}, "notes_on_the_results": {"known_limit": "Where our DFT code holds a lanthanide's 4f shell in the core, it uses pslibrary's PAW files with an added f projector. That projector was set by agreement with VASP, so a repeat in VASP isn't wholly independent. "}, "run_times": ["melt and quench of 2 cells with the learned potential PET-MAD, 64 runs (168 atoms): 2,068 to 5,717 s each on 4 vCPUs (AMD EPYC, Intel Xeon).", "r²SCAN relaxation in our DFT code, 128 runs (168 atoms): 324 to 1,745 s each on 16 vCPUs (AMD EPYC, Intel Xeon).", "HSE06 single point in our DFT code, 4 runs (168 atoms): 558 to 1,203 s each on 16 vCPUs (AMD EPYC, Intel Xeon)."]}